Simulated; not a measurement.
{"formula": "KMg3Pd(AsO4)3", "space_group": "C2/c", "property": "spin–orbit splittings at the band edges", "method": {"name": "r²SCAN with spin–orbit coupling", "program": "dft", "known_error": "In our tests on 11 semiconductors with no atom heavier than tellurium, r²SCAN's split-off energies were typically 5% under the measured ones (in Carrier and Wei, arXiv:cond-mat/0403409), while its gaps are usually too narrow, and its spin splittings have had only one test against measurement (Sakano et al., arXiv:1205.3005)."}, "notes": ["The bands, and so the gap, were made self-consistent with spin–orbit coupling, with no atom moved.", "The crystal has an inversion, which with time reversal keeps every level twofold, so no band's spins are split.", "Coordinates of k are in the reciprocal axes of the conventional cell.", "The remaining notes are on the crystal's structure and ground state.", "In our tests on compounds of Rh, Ir, Pd, Pt or Au with oxygen or a halogen, the gap in r²SCAN was typically 30 to 50% narrower than HSE06's, which may itself be too wide."], "values": {"r²SCAN_gap_without_the_coupling_eV": 1.54, "r²SCAN_gap_with_the_coupling_eV": 1.52, "valence_top_at": "zone-boundary point k = (0, 1, 0)", "conduction_bottom_at": "near k = (0.17, 0, 0.17)", "valence_spin_splitting_meV": 0, "valence_spin_splitting_coefficient_α_eV_Å": 0, "conduction_spin_splitting_meV": 0, "conduction_spin_splitting_coefficient_α_eV_Å": 0}, "structure": {"cell": {"a": 12.184, "b": 12.919, "c": 6.73, "beta": 112.71}, "sites": [["K", "4e", 0, 0.0121, 0.25], ["Mg", "4e", 0, 0.7457, 0.25], ["Mg", "8f", 0.2179, 0.1581, 0.6279], ["Pd", "4e", 0, 0.496, 0.25], ["As", "4e", 0, 0.2803, 0.25], ["As", "8f", 0.2375, 0.1156, 0.129], ["O", "8f", 0.0363, 0.2085, 0.4758], ["O", "8f", 0.1058, 0.3726, 0.2696], ["O", "8f", 0.1129, 0.3818, 0.8112], ["O", "8f", 0.1618, 0.1683, 0.8829], ["O", "8f", 0.1853, 0.004, 0.6256], ["O", "8f", 0.2157, 0.1882, 0.3195]], "relaxed_in": "r²SCAN", "starting_structure": "a calculated one from the Materials Cloud three-dimensional crystals database, as copied in the data set Massive Atomic Diversity"}, "ground_state": {"method": "r²SCAN", "program": "dft", "energy_above_hull_meV_per_atom": 0, "magnetic_order": "none"}, "notes_on_the_results": {"notes": ["Without the coupling, neither edge is a threefold level that lies clear of the other bands, so no split-off energy is given."]}, "run_times": {"this_property": ["r²SCAN+SOC single point with band energies (40 atoms, 24 k-points, with a search for the band edges over many further k-points): 37 s on 16 vCPUs (AMD EPYC)."]}}